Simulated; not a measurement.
{"formula": "BaTiO3", "space_group": "P4mm", "property": "surface energy and band edges", "of": {"face": "(1 0 0)", "terminations": ["BaO, with TiO2 at 1.99 Å beneath it as cut", "TiO2, with BaO at 1.99 Å beneath it as cut"]}, "method": {"name": "r²SCAN on a slab, with HSE06 for the band edges that are marked so", "program": "dft", "known_error": "In our tests on ten faces, ionisation energies were on average 0.4 eV off in HSE06 and 0.8 in r²SCAN, and up to 1.1 and 1.7 too low (MgO), and seven faces' affinities 0.3 and 0.4 eV off on average, and up to 0.9 and 1.2; the surface energy is untested."}, "notes": ["The band edges are the crystal's own, and leave out the face's states in the gap, which either side may hold.", "The cut breaks 24.5 Ba–O (2.79 to 2.92 Å) and 6.1 Ti–O (1.99 Å) bonds per nm², for the two new faces together.", "The slab's two sides differ, so its energy and stress are their means, and any pair of numbers is in the order of the terminations.", "The slab is bare and stoichiometric. A learned potential (PET-OMat) chose its cut and starting positions, from which r²SCAN relaxed it, with its middle held. A reconstruction may have been missed.", "The remaining notes are on the crystal's structure and ground state.", "The gap in r²SCAN is typically 20 to 30% too narrow, by our tests."], "values": {"mean_surface_energy_J_per_m2": 1.13, "ionisation_energy_eV": [2.88, 6.65], "electron_affinity_eV": [0.65, 4.42], "ionisation_energy_hse06_eV": [3.54, 7.29], "electron_affinity_hse06_eV": [0.23, 3.98], "filled_surface_states_above_valence_top_eV": 0.74, "mean_tensile_surface_stress_averaged_over_directions_N_per_m": 2.0, "outer_atoms_move_out_from_slab_middle_A": [{"Ba": -0.09, "O": -0.04}, {"Ti": -0.11, "O": 0.0}]}, "measured": ["Measured on BaTiO3 (P4mm): electron affinity 3.82 eV."], "structure": {"cell": {"a": 3.972, "c": 4.113}, "sites": [["Ba", "1a", 0, 0, 0], ["Ti", "1b", 0.5, 0.5, 0.4819], ["O", "1b", 0.5, 0.5, 0.0391], ["O", "2c", 0.5, 0, 0.5221]], "relaxed_in": "r²SCAN", "starting_structure": "a measured one from the Crystallography Open Database", "slab": {"atoms": 30, "thickness_A": 23.8, "surface_cell": {"a": 3.97, "b": 4.11, "gamma": 90.0}}}, "ground_state": {"method": "r²SCAN", "program": "dft", "energy_above_hull_meV_per_atom": 0, "magnetic_order": "none"}, "notes_on_the_results": {"notes": ["Another cut of this face gives 1.21 J/m²."]}, "run_times": {"this_property": ["The learned potential PET-OMat, first guess at the structure, which DFT may not use (5 atoms): 11 s on 4 vCPUs (Intel Xeon).", "The learned potential PET-OMat, screening and relaxations of candidate slabs, 3 runs (at most 128 atoms): from 45 s (1 face) to 4.3 min (12 faces) on 16 vCPUs (AMD EPYC), summing to 6.2 min.", "r²SCAN relaxation in a fixed cell, 8 runs (cell with vacuum): from 26 s (20 atoms, 20 k-points, 7 steps) to 12 min (90 atoms, 4 k-points, 13 steps) on 16 vCPUs, summing to 27 min.", "r²SCAN single point, 9 runs (cell with vacuum): from 13 s (30 atoms, 30 k-points) to 2.0 min (60 atoms, 9 k-points) on 16 vCPUs, summing to 7.3 min.", "r²SCAN single point, 8 runs: from 5 s (5 atoms, 210 k-points) to 1.7 min (60 atoms, 6 k-points, cell with vacuum) on 4 vCPUs (AMD EPYC), summing to 4.1 min.", "r²SCAN single point with band energies, 4 runs (cell with vacuum): from 65 s (30 atoms, 30 k-points, bands at 39 k-points) to 7.6 min (90 atoms, 9 k-points, bands at 16 k-points) on 16 vCPUs, summing to 18 min.", "r²SCAN single point with band energies, 2 runs (5 atoms, bands at 1 k-point): 2 s (128 k-points) and 2 s (108 k-points) on 4 vCPUs (AMD EPYC).", "HSE06 single point, 5 runs: from 6 s (5 atoms, 128 k-points) to 55 min (60 atoms, 4 k-points, cell with vacuum) on 16 vCPUs, summing to 89 min.", "Together these used 40 vCPU-hours.", "These runs were for 4 cuts of its faces together."]}}